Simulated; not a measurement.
{"formula": "SnSe", "space_group": "Cmcm", "property": "point defect", "of": {"defect": "F on Se's site"}, "method": {"name": "DD-RSH-CAM supercell at one k-point, with the atoms held where r²SCAN+rVV10 left them after a search in PBEsol, and corrected for its size", "program": "VASP 6.6.1, with our DFT code for the band gap and the permittivities, and pydefect 0.10.1 for the correction", "known_error": "Seventeen donors' levels were 0.19 eV from measured ones on average, but the six deeper than 0.1 eV were 0.4 off and the worst 1.7."}, "notes": ["Only the nearest neighbours are listed, so longer bonds may be left out.", "A shallow level's depth isn't the hybrid's own, since the model takes its mass and permittivity from the study in r²SCAN.", "The remaining notes are on the crystal's structure and ground state.", "A real form can lie above another if it is made at high pressure or temperature. DFT can also misrank two forms, as r²SCAN puts rutile above anatase, and hcp Co above bcc."], "caution": "Some of these results are doubtful; see the notes after them.", "values": {"host_band_gap_eV": 0.33, "stable_charges": [1, 0], "transition_levels": [{"charges": "+1/0", "above_valence_band_eV": 0.33, "below_conduction_band_eV": 0.0, "kind": "shallow donor"}]}, "structure": {"cell": {"a": 4.249, "b": 11.787, "c": 4.224}, "sites": [["Sn", "4c", 0, 0.1252, 0.25], ["Se", "4c", 0, 0.3547, 0.25]], "relaxed_in": "r²SCAN+rVV10", "starting_structure": "a measured one from the Crystallography Open Database"}, "ground_state": {"method": "r²SCAN+rVV10", "program": "our DFT code", "energy_above_hull_meV_per_atom": 20, "magnetic_order": "none"}, "notes_on_the_results": {"notes": ["By its imaginary polar vibration the perfect crystal would distort at 0 K, and these numbers are for the undistorted form.", "Charges from +1 to −1 were calculated, in a supercell of 48 atoms whose images lie 11.8 Å apart. There, at one mean-value k-point, away from Γ, VASP relaxed twelve defect structures with PBEsol, and then, with r²SCAN+rVV10, the best at each charge that the defect held. A relaxation stops, often at its first step in the second functional, once it is predicted to gain under 4 meV more in the first or 8 meV in the second, and that gain is counted. One that runs out of steps may have up to 50 meV left. The size correction (after Kumagai and Oba) uses a static permittivity taken as 21 to over 200 by axis. In our DFT code's perturbation theory with r²SCAN a polar vibration is imaginary, at 68i cm⁻¹, so the crystal has no static permittivity of its own, and that vibration is taken as real and very soft.", "VASP then ran DD-RSH-CAM on three of the defect's structures and on the perfect cell, with the atoms held. Those are the states that were stable in r²SCAN or might become so, and the hybrid hasn't tested any other charge. The valence-band top is the perfect cell's highest level, moved by r²SCAN's step from its k-point to the true top, and the gap of 0.3 eV is DD-RSH-CAM's by our DFT code. These values leave out spin–orbit coupling, which narrows the ground state's gap by 0.03 eV. DD-RSH-CAM's share of exact exchange falls from 100% at short range to 5% at long range, which is the inverse of the crystal's electronic permittivity, and is half way between at 0.4 Å.", "As the Fermi level rises through the gap, the defect's charge goes from +1 to 0. (+1/0) is shallow: no deeper state of its electron was found, and a hydrogen-like model with a calculated band mass of 0.2 free-electron masses binds it by under 0.01 eV. No negative state was found to be stable in the gap (though the crossing (+1/−1) lies only 0.42 eV inside the conduction band).", "Counting from the valence-band top, the study from r²SCAN+rVV10's energies, in HSE06's gap of 0.5 eV, has (+1/0) shallow, under 0.01 eV from the conduction-band bottom by a hydrogen-like model.", "At a charge of +1, it has 3 Sn at 2.21 to 3.13 Å, where Se had 5 Sn at 2.70 to 3.01 Å (of which 2 Sn are now 3.67 to 3.99 Å away), and lies 0.7 Å off the site.", "In DD-RSH-CAM some of the charge is in a band at a charge of 0, so that state is left out.", "These further numbers aren't settled. A state at a charge of 0 isn't counted, since some of the charge is in a band. If it is counted, then by DD-RSH-CAM's own states, at +1, 0 and −1, (+1/0) lies 0.64 eV inside the conduction band. The energy of so spread an electron depends on the cell. At its one k-point, the perfect crystal's lowest empty level lies 0.77 eV above the conduction-band bottom, and the electron gains up to 0.09 eV by exchange with itself.", "The remaining notes are on the crystal's structure and ground state.", "The crystal lies 20 meV per atom above another structure of this formula, one from the Materials Project in space group Pnma.", "In r²SCAN+rVV10, a gap as narrow as this crystal's is often half the real one, or less."]}, "run_times": {"this_property": ["Our DFT code, r²SCAN DFPT permittivity and Born charges with their ground state (4 atoms, 420 k-points, 990-point k-mesh for the density and further k-points of its own for the field's response): 55 s on 16 vCPUs (AMD EPYC).", "Our DFT code, RPA@r²SCAN dielectric matrix at one q-point with its ground state (4 atoms, 6 k-points, 949 empty bands, 150 eV screening cutoff): 12 s on 16 vCPUs (Intel Xeon).", "Our DFT code, DD-RSH-CAM single point (4 atoms, 189 k-points): 60 s on 16 vCPUs (Intel Xeon).", "Our DFT code, DD-RSH-CAM's screened stand-in single point with band energies, 3 runs (4 atoms, 189 k-points): from 48 s (bands at 8 k-points) to 70 s (bands at 9 k-points) on 16 vCPUs (AMD EPYC), summing to 3.1 min.", "Our DFT code, r²SCAN single point, 2 runs (4 atoms): 4 s (120 k-points) and 7 s (420 k-points) on 4 vCPUs (AMD EPYC).", "Our DFT code, r²SCAN single point with band energies, 4 runs (4 atoms): from 5 s (192 k-points, bands at 4 k-points) to 7 s (216 k-points, bands at 24 k-points) on 4 vCPUs, summing to 26 s.", "Our DFT code, HSE06 single point with band energies (4 atoms, 189 k-points, bands at 10 k-points): 85 s on 16 vCPUs (Intel Xeon).", "Our DFT code, r²SCAN DFPT Γ-point phonons, permittivity and Born charges with their ground state (4 atoms, 420 k-points, 990-point k-mesh for the density and further k-points of its own for the field's response): 53 s on 16 vCPUs (AMD EPYC).", "pydefect, finite-size charge corrections, 13 runs: 2 to 4 s each on 4 vCPUs, summing to 35 s.", "Its runs, timed or not, include those on the perfect crystal, and the semilocal search for the defect's structures."]}}